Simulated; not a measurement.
{"formula": "BaAuTeF", "space_group": "P4/nmm", "property": "Seebeck coefficient against doping and temperature", "of": {"carriers": "electrons"}, "method": {"name": "Boltzmann equation at a constant relaxation time, on HSE06's bands with spin–orbit coupling, as our own script fitted them to its levels and r²SCAN's", "program": "The DFT code and BoltzTraP2 26.3.1", "known_error": "In our tests on 16 doped crystals with gaps under 1 eV in r²SCAN, it missed 66 measured coefficients by 20 μV/K in the median, and nine in ten by under 70. Our checks add no k-points between the lines that a note describes, so a value can occasionally be off by several times what they show, above all where many bands cross near an edge, as in a supercell."}, "notes": ["Each mass is that of one parabolic band with as many electrons and the same conductivity or Seebeck coefficient.", "The values without an axis are for grains of all orientations side by side.", "While one sign of carrier conducts, the coefficient depends on how the relaxation time changes with energy, and not on its length. The second set of values has scattering in proportion to the density of states, which in doped crystals missed measurements by more, nearly always falling short, and sometimes had the wrong sign.", "The highest power factor is sought among the dopings of 10¹⁷ to 10²¹ per cm³ that give the coefficient the carriers' own sign, and leave the Fermi level within 0.5 eV of the gap.", "Doping only moves the Fermi level in the static crystal's bands, which is crude at 10²¹ per cm³. Phonon drag and polarons are left out, and whether the crystal can be so doped or so heated isn't calculated.", "The remaining notes are on the crystal's structure and ground state.", "Without spin–orbit coupling, a narrow gap in r²SCAN+rVV10 of a compound of Sb, Te, Hg or Tl can be too wide as well as too narrow."], "caution": "Some of these results are doubtful; see the notes after them.", "values": {"net_doping_per_cm3": [1e+18, 1e+19, 1e+20, 1e+21], "seebeck_coefficient_microvolt_per_K": {"300 K": [-411, -220, -75, null], "600 K": [-505, -309, -135, -44], "900 K": [-561, -364, -180, -68]}, "seebeck_coefficient_with_scattering_by_density_of_states_microvolt_per_K": {"300 K": [-362, -173, -42, null], "600 K": [-449, -254, -88, 24], "900 K": [-501, -305, -124, 16]}, "seebeck_coefficient_by_axis_microvolt_per_K": {"a": {"300 K": [-412, -221, -77, null], "600 K": [-506, -311, -135, -42], "900 K": [-561, -365, -179, -65]}, "c": {"300 K": [-399, -206, -41, null], "600 K": [-480, -284, -119, -72], "900 K": [-556, -360, -194, -102]}}, "conductivity_over_relaxation_time_1e18_per_ohm_m_s": {"300 K": [0.07, 0.69, 6.4, null], "600 K": [0.065, 0.65, 6.1, 39], "900 K": [0.06, 0.6, 5.6, 36]}, "conductivity_over_relaxation_time_by_axis_1e18_per_ohm_m_s": {"a": {"300 K": [0.098, 0.97, 9.1, null], "600 K": [0.092, 0.92, 8.7, 53], "900 K": [0.086, 0.85, 8.0, 50]}, "c": {"300 K": [0.014, 0.14, 0.95, null], "600 K": [0.011, 0.11, 0.85, 9.9], "900 K": [0.0096, 0.095, 0.84, 9.0]}}, "undoped_seebeck_coefficient_microvolt_per_K": {"600 K": -248, "900 K": -189}, "undoped_seebeck_coefficient_with_scattering_by_density_of_states_microvolt_per_K": {"600 K": -674, "900 K": -454}, "undoped_seebeck_coefficient_by_axis_microvolt_per_K": {"a": {"600 K": -212, "900 K": -165}, "c": {"600 K": -1225, "900 K": -877}}, "undoped_conductivity_over_relaxation_time_1e18_per_ohm_m_s": {"600 K": 1.4e-05, "900 K": 0.0017}, "undoped_conductivity_over_relaxation_time_by_axis_1e18_per_ohm_m_s": {"a": {"600 K": 2e-05, "900 K": 0.0025}, "c": {"600 K": 1.5e-06, "900 K": 0.00017}}, "undoped_carriers_of_each_sign_per_cm3": {"600 K": 130000000000000.0, "900 K": 1.7e+16}, "fermi_level_above_the_conduction_band_bottom_eV": {"300 K": [-0.06, 0.01, 0.14, null], "600 K": [-0.17, -0.05, 0.12, 0.5], "900 K": [-0.31, -0.13, 0.08, 0.46]}, "conductivity_mass_in_electron_masses": {"300 K": [0.4, 0.41, 0.44, null], "600 K": [0.43, 0.43, 0.47, 0.73], "900 K": [0.47, 0.47, 0.5, 0.78]}, "seebeck_mass_in_electron_masses": {"300 K": [0.53, 0.53, 0.56, null], "600 K": [0.55, 0.55, 0.57, 0.74], "900 K": [0.56, 0.57, 0.58, 0.78]}, "highest_power_factor_over_relaxation_time_1e10_W_per_m_K2_s": {"300 K": 4.0, "600 K": 11, "900 K": 19}, "doping_at_that_power_factor_per_cm3": {"300 K": 4e+19, "600 K": 9e+19, "900 K": 2e+20}, "seebeck_coefficient_at_that_power_factor_microvolt_per_K": {"300 K": -127, "600 K": -140, "900 K": -143}, "gap_of_these_bands_eV": 1.33}, "structure": {"origin_choice": 2, "cell": {"a": 4.563, "c": 9.161}, "sites": [["Ba", "2c", 0.25, 0.25, 0.3486], ["Au", "2a", 0.75, 0.25, 0], ["Te", "2c", 0.25, 0.25, 0.8128], ["F", "2b", 0.75, 0.25, 0.5]], "relaxed_in": "r²SCAN+rVV10", "starting_structure": "a calculated one from the Alexandria database"}, "ground_state": {"method": "r²SCAN+rVV10", "program": "dft", "energy_above_hull_meV_per_atom": 56, "magnetic_order": "none"}, "notes_on_the_results": {"notes": ["The bands are r²SCAN's, corrected by a fit to HSE06's own levels at 45 k-points. Near the edges the fit misses a point that is left out of it by about 2 meV, on average.", "The bands have a gap of 1.33 eV, against a gap of 0.85 eV in r²SCAN with spin–orbit coupling.", "Within 0.3 eV of their bottom, the conduction bands have minima at Γ (one valley) and at Γ (one valley, 0.21 eV higher).", "The sums count the calculated bands' states within 1.2 eV of the band edges, with BoltzTraP2's limit on the Fermi function's argument (fd._FD_XMAX) set to 60. For the second set, our script finds the mean squared velocity at each energy in bins of 0.005 meV, on up to eight randomly shifted k-meshes.", "BoltzTraP2 interpolated the bands from 156 k-points that symmetry leaves distinct, and misses further points near the edges by about 1 meV. The crystal's lattice planes lie up to 9.2 Å apart, so each k-point near a band edge was put on a line of 12 across the zone, at right angles to those planes. As a check, the sums were repeated with lines of half as many, and with a Fourier series that is smoother from one line to the next, each time with other random shifts. That changes the given tables of Seebeck coefficients and conductivities by 1% or less, with a coefficient's size taken as at least 86 μV/K and at most 500.", "The undoped values hang on the gap, and the coefficient above all on the assumption that electrons and holes have the same relaxation time. At 600 and 900 K they hold only for a perfect crystal, since a real one's defects can outnumber so few carriers. At 300 K so few carriers cross the gap that they aren't given.", "A null Seebeck coefficient at one doping is where the Fermi level would lie over 0.5 eV beyond the gap, which wasn't calculated."]}, "run_times": {"this_property": ["r²SCAN single point, 2 runs (8 atoms): 6 s (75 k-points) and 9 s (192 k-points) on 4 vCPUs (Intel Xeon).", "r²SCAN single point with band energies, 6 runs (8 atoms, 128 k-points): from 9 s (bands at 3 k-points) to 19 s (bands at 72 k-points) on 4 vCPUs, summing to 67 s.", "r²SCAN+SOC single point with band energies, 3 runs (8 atoms, 100 k-points): from 7 s (bands at 30 k-points) to 25 s (bands at 50 k-points) on 16 vCPUs, summing to 41 s.", "r²SCAN+SOC single point with band energies (8 atoms, 100 k-points, bands at 6 k-points): 26 s on 4 vCPUs (Intel Xeon).", "Gaussian-process model of a hybrid's correction to the bands, 3 runs: 1 s each on 4 vCPUs (Intel Xeon), summing to 3 s.", "HSE06+SOC single point with band energies, 2 runs (8 atoms, 18 k-points, light settings): 53 s (bands at 22 k-points) and 1.8 min (bands at 17 k-points) on 16 vCPUs.", "r²SCAN+SOC single point with band energies (8 atoms, 100 k-points, bands at 66 k-points): 55 s on 16 vCPUs (Intel Xeon).", "BoltzTraP2, band interpolation and Boltzmann transport, 3 runs (8 atoms, 6 bands): from 9 s (121 irreducible k-points) to 11 s (156 irreducible k-points) on 4 vCPUs (AMD EPYC), summing to 29 s.", "BoltzTraP2, band interpolation and search for valleys (8 atoms, 6 bands, 96 irreducible k-points): 4 s on 4 vCPUs (AMD EPYC).", "Together these used 77 vCPU-minutes."]}}